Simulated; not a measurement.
{"formula": "Sr2LaIr9", "space_group": "R-3m", "property": "relaxed structure and formation energy", "method": {"name": "r²SCAN", "program": "our DFT code", "known_error": "On alloys and other crystals with few anions or none in our tests, it missed measured formation enthalpies by 0.05 eV per atom and volumes by 1.5% on average. Its competing phases and elements may have used any of our builds. Put on one zero, their energies agreed within 0.13 meV per atom in nine of ten, but about one magnetic run in fifty ended in another state."}, "notes": ["A learned potential took the relaxation's first steps, and DFT finished it. No distortion of lower symmetry was looked for, except any that an order of spins or orbitals brings, so the crystal may be unstable against one.", "The values with spin–orbit coupling rest on a further run, with no atom moved. All the others leave it out. In our tests on six compounds, our DFT code and VASP differed by 0.01 eV per atom on average in the coupling's effect on the formation energy.", "The hull is built from a list of measured and predicted phases of these elements, in the same method. Most of those were relaxed by a learned potential and then loosely by DFT, which in a few left the potential's cell as it was.", "In our tests the cohesive energies of 22 transition metals missed by 0.4 eV per atom on average, and a compound carries its elements' errors in proportion.", "The states at the Fermi level are averaged over about 0.1 eV.", "A label such as Ir1 counts that element's sites, in the structure's order.", "The formation energy is relative to fcc Sr (ferromagnetic in r²SCAN, unlike the real metal; the moments lower that metal by about 8 meV per Sr atom), double hcp La and fcc Ir.", "Our list of phases has no other structure of this formula, so none was compared."], "caution": "Some of these results are doubtful; see the notes after them.", "structure": {"cell": {"a": 5.408, "c": 26.387}, "sites": [["Sr", "6c", 0, 0, 0.1421], ["La", "3a", 0, 0, 0], ["Ir", "3b", 0, 0, 0.5], ["Ir", "6c", 0, 0, 0.3306], ["Ir", "18h", 0.1622, 0.8378, 0.4127]], "relaxed_in": "r²SCAN", "before_relaxation": {"source": "a calculated one from the Alexandria database", "space_group": "R-3m", "cell": {"a": 5.439, "c": 26.533}, "sites": [["Sr", "6c", 0, 0, 0.1419], ["La", "3a", 0, 0, 0], ["Ir", "3b", 0, 0, 0.5], ["Ir", "6c", 0, 0, 0.3313], ["Ir", "18h", 0.1631, 0.8369, 0.4129]]}}, "values": {"formation_energy_eV_per_atom": -0.335, "energy_above_hull_meV_per_atom": 50, "cohesive_energy_eV_per_atom": 6.3, "band_gap_eV": 0.0, "states_at_fermi_level_per_eV_per_atom": 0.8, "unenhanced_sommerfeld_coefficient_mJ_per_K2_per_mol_of_atoms": 1.88, "density_g_per_cm3": 15.23, "volume_Å3_per_atom": 18.57, "magnetic_order": "none", "formation_energy_with_spin_orbit_eV_per_atom": -0.345, "band_gap_with_spin_orbit_eV": 0.0, "states_at_fermi_level_with_spin_orbit_per_eV_per_atom": 0.97, "dimensions_of_bonding": 3, "is_polar": false, "nearest_neighbours_Å": {"Ir–Ir": 2.58, "La–Ir": 3.12, "Sr–Ir": 3.17}, "neighbours": {"Sr": "12 Ir (6 at 3.17, 3 at 3.19 and 3 at 3.36 Å), 3 Sr at 3.38 Å and 1 La at 3.75 Å", "La": "18 Ir (6 at 3.12 and 12 at 3.42 Å) and 2 Sr at 3.75 Å", "Ir1": "6 Ir at 2.76 Å and 6 Sr at 3.19 Å [icosahedron]", "Ir2": "9 Ir (3 at 2.58, 3 at 2.64 and 3 at 3.13 Å) and 3 La at 3.12 Å", "Ir3": "7 Ir at 2.58 to 2.78 Å, 3 Sr (2 at 3.17 and 1 at 3.36 Å) and 2 La at 3.42 Å [icosahedron]"}, "lowest_mixture_of_other_formulas": [{"formula": "SrIr2", "space_group": "P4_132", "share_of_atoms": 0.5, "formation_energy_eV_per_atom": -0.379, "structure_is_from": "our own calculations"}, {"formula": "LaIr2", "space_group": "Fd-3m", "share_of_atoms": 0.25, "formation_energy_eV_per_atom": -0.781, "structure_is_from": "the Materials Project"}, {"formula": "Ir", "share_of_atoms": 0.25}], "energy_above_that_mixture_meV_per_atom": 50}, "notes_on_the_results": {"notes": ["The relaxed crystal is itself among the listed phases, one from Alexandria.", "No lower state came from starting with parallel or opposed spins.", "Spin–orbit coupling's change in the states at the Fermi level is so large that it may come from a sharp peak in the density of states, and is then unreliable."]}, "run_times": {"relaxation_and_ground_state": ["The learned potential PET-MAD, first guess at the structure, which DFT may not use (12 atoms): 12 s on 4 vCPUs (AMD EPYC).", "Our DFT code, r²SCAN single point, 11 runs (12 atoms): from 12 s (196 k-points, light settings) to 30 s (196 k-points, spin-polarised, light settings) on 4 vCPUs (AMD EPYC), summing to 3.9 min.", "Our DFT code, r²SCAN single point (12 atoms, 196 k-points, spin-polarised, light settings): 22 s on 16 vCPUs (AMD EPYC).", "Our DFT code, r²SCAN relaxation (12 atoms, 196 k-points, 7 steps): 15 s on 16 vCPUs (AMD EPYC).", "Our DFT code, r²SCAN single point with band energies (12 atoms, 242 k-points, bands at 98 k-points): 14 s on 16 vCPUs (AMD EPYC).", "Our DFT code, r²SCAN single point with density of states (12 atoms, 108 k-points, 864-point k-mesh for the density of states): 11 s on 16 vCPUs (AMD EPYC).", "Our DFT code, r²SCAN+SOC single point with density of states (12 atoms, 108 k-points, 864-point k-mesh for the density of states): 34 s on 16 vCPUs (AMD EPYC).", "Together these used 42 vCPU-minutes."]}}